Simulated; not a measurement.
{"formula": "CsIrTeO6", "space_group": "Imma", "property": "relaxed structure and formation energy", "method": {"name": "r²SCAN", "program": "The DFT code, and the DFT code for spin–orbit coupling, in r²SCAN's locally collinear form", "known_error": "On oxides and halides in our tests, it missed measured formation enthalpies by 0.07 eV per atom and volumes by 1% on average. Its competing phases and elements may have used any of our builds. Put on one zero, their energies agreed within 0.13 meV per atom in nine of ten, but about one magnetic run in fifty ended in another state."}, "notes": ["The values with spin–orbit coupling rest on a further run, with no atom moved and the spins started along c. All the others leave it out.", "The hull is built from a list of measured and predicted phases of these elements, in the same method. Most of those were relaxed by a learned potential and then loosely by DFT, which in a few left the potential's cell as it was.", "In our tests the cohesive energies of 22 transition metals missed by 0.4 eV per atom on average, and a compound carries its elements' errors in proportion.", "A label such as O1 counts that element's sites, in the structure's order.", "The formation energy is relative to bcc Cs, fcc Ir, trigonal Te and O₂ molecules.", "Our list of phases has no other structure of this formula, so none was compared.", "Its gap is called direct or indirect in the zone of the magnetic cell, which is twice as large as the crystal's primitive cell and folds its bands.", "The magnetic orders were compared without spin–orbit coupling, which is strong on Ir, and can change which is lowest.", "r²SCAN can choose the wrong magnetic order, or give one to a crystal that really has none."], "caution": "Some of these results are doubtful; see the notes after them.", "structure": {"cell": {"a": 7.121, "b": 7.274, "c": 10.141}, "sites": [["Cs", "4e", 0, 0.25, 0.6238], ["Ir", "4c", 0.25, 0.25, 0.25], ["Te", "4a", 0, 0, 0], ["O", "4e", 0, 0.25, 0.3165], ["O", "4e", 0, 0.25, 0.9309], ["O", "16j", 0.1975, 0.0496, 0.1244]], "relaxed_in": "r²SCAN", "before_relaxation": {"source": "a calculated one from the Alexandria database", "space_group": "Imma", "cell": {"a": 7.229, "b": 7.376, "c": 10.293}, "sites": [["Cs", "4e", 0, 0.25, 0.6218], ["Ir", "4c", 0.25, 0.25, 0.25], ["Te", "4a", 0, 0, 0], ["O", "4e", 0, 0.25, 0.3124], ["O", "4e", 0, 0.25, 0.928], ["O", "16j", 0.2004, 0.0507, 0.1235]]}}, "values": {"formation_energy_eV_per_atom": -1.191, "energy_above_hull_meV_per_atom": 3, "cohesive_energy_eV_per_atom": 4.2, "band_gap_eV": 0.17, "gap_is_direct": false, "least_direct_gap_eV": 0.28, "density_g_per_cm3": 6.94, "volume_Å3_per_atom": 14.59, "magnetic_order": "antiferromagnetic", "kind_of_order_is_decided_in_this_method": true, "net_moment_μB_per_formula_unit": 0.0, "formation_energy_with_spin_orbit_eV_per_atom": -1.198, "band_gap_with_spin_orbit_eV": 0.21, "dimensions_of_bonding": 3, "is_polar": false, "nearest_neighbours_Å": {"Ir–O": 1.9, "Te–O": 1.92, "Cs–O": 3.06}, "neighbours": {"Cs": "6 O (4 at 3.06, 1 at 3.11 and 1 at 3.12 Å) [CsO₆ octahedron; 12 more O at 3.60 to 3.69 Å]", "Ir": "6 O (2 at 1.90 and 4 at 1.97 Å) [IrO₆ octahedron, angles 85 to 95°]", "Te": "6 O (4 at 1.92 and 2 at 1.95 Å) [TeO₆ octahedron, angles 86 to 94°]", "O1": "2 Ir at 1.90 Å (139° apart) and 1 Cs at 3.12 Å", "O2": "2 Te at 1.95 Å (138° apart) and 1 Cs at 3.11 Å", "O3": "1 Te at 1.92 Å, 1 Ir at 1.97 Å (Te–O–Ir 135°) and 1 Cs at 3.06 Å"}, "shortest_distances_of_other_pairs_Å": {"Ir–Ir": 3.56}, "lowest_mixture_of_other_formulas": [{"formula": "Cs2IrTe3O12", "space_group": "R-3m", "share_of_atoms": 0.667, "formation_energy_eV_per_atom": -1.273, "structure_is_by_analogy": true}, {"formula": "CsIr2O6", "space_group": "Fd-3m", "share_of_atoms": 0.333, "formation_energy_eV_per_atom": -1.035, "structure_is_from": "Alexandria"}], "energy_above_that_mixture_meV_per_atom": 3}, "notes_on_the_results": {"notes": ["DFT reaches this structure both by itself and after a learned potential has taken the relaxation's first steps. No distortion of lower symmetry was looked for, except any that an order of spins or orbitals brings, so the crystal may be unstable against one.", "Through its 6 O, Ir shares corners with 2 Ir (Ir–O–Ir 139°) and 4 Te. Through its 6 O, Te shares corners with 4 Ir and 2 Te (Te–O–Te 138°). That count leaves out Cs.", "Spin–orbit coupling changes the gap by at most a third, and on average narrows the direct gaps by under a third of the least one, so the bands are taken not to be inverted by it.", "Without a U, the gap in r²SCAN of a compound with moments on an open d shell can be several times too narrow.", "By the formula's charges, its Ir has four 5d electrons, and in an octahedron spin–orbit coupling usually leaves such an ion with no moment (J = 0). So the real crystal may well have no moments on Ir, and no order of them. In our tests K₂OsBr₆ and Ba₂YIrO₆ kept their moments even with the coupling, though both are really non-magnetic (Warzanowski et al., doi:10.1103/PhysRevB.108.125120, 2023; and Hammerath et al., arXiv:1707.06027, 2017).", "The two runs' gaps are 0.21 eV with the coupling and 0.19 eV without it. The gap with the coupling is given as it stands, so its difference from the ground state's own gap includes the change of PAW data.", "With spin–orbit coupling, Ir's spin density can point many ways within each atom, and r²SCAN has no unique form for that. The run with it takes the locally collinear form, which follows the spin's direction at each point. The gap and Ir's spin can depend strongly on that choice, and on the code. The projected form, which is the DFT code's default and takes only the spin along one axis, tends to give narrower gaps, and the multicollinear form wider ones. None is known to be the most accurate. We haven't tested this form's energies or densities of states against another code."]}, "run_times": {"relaxation_and_ground_state": ["The learned potential PET-MAD, first guess at the structure, which DFT may not use (18 atoms): 11 s on 4 vCPUs (Intel Xeon).", "r²SCAN single point, 5 runs (18 atoms): from 6 s (4×4×4 k-mesh, light settings) to 27 s (72 k-points, spin-polarised, light settings) on 4 vCPUs, summing to 92 s.", "r²SCAN single point, 9 runs (spin-polarised): from 5 s (18 atoms, 4×4×4 k-mesh, light settings) to 20 s (36 atoms, 32 k-points, light settings) on 16 vCPUs, summing to 1.9 min.", "r²SCAN relaxation, 5 runs (spin-polarised): from 10 s (18 atoms, 72 k-points, 5 steps) to 31 s (18 atoms, 7×7×7 k-mesh, 4 steps) on 16 vCPUs, summing to 1.7 min.", "r²SCAN single point with band energies, 2 runs (36 atoms, 72 k-points, spin-polarised): 17 s (bands at 17 k-points) and 43 s (bands at 71 k-points) on 16 vCPUs (AMD EPYC).", "r²SCAN single point with band energies (36 atoms, 24 k-points, bands at 14 k-points, spin-polarised): 45 s on 16 vCPUs (Intel Xeon).", "r²SCAN+SOC single point with band energies (36 atoms, 24 k-points, bands at 14 k-points, with a search for the band edges over many further k-points): 2.2 min on 16 vCPUs (Intel Xeon).", "Together these used 2.1 vCPU-hours."]}}